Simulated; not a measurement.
{"formula": "MgSiAsP", "space_group": "Cc", "property": "vacancy", "of": {"defect": "As vacancy", "charge": 0}, "method": {"name": "r²SCAN supercell, relaxed in a fixed cell", "program": "dft", "known_error": "In 25 pure metals the vacancy's energy was 0.3 eV from the measured one on average and up to 1.1 eV off, and five vacancies other than O's in compounds with a gap were 0.2 to 1.1 eV too low; no alloy or metallic compound was checked, and of magnetic compounds only two oxides, whose O vacancies were 0.3 and 0.9 eV too high."}, "notes": ["It is in a supercell of 64 atoms that repeats every 11.6 Å.", "In the compound the chemical potential of As is at most its element's, and wherever it is lower, the vacancy costs less by as much.", "Only the neutral defect was calculated, though in a crystal with a gap a charged one may cost less.", "The remaining notes are on the crystal's structure and ground state.", "The gap in r²SCAN is typically 20 to 30% too narrow, by our tests."], "values": {"formation_energy_with_its_atom_put_in_its_element_eV": 3.14, "the_same_with_no_atom_moved_eV": 3.42, "element_as": "black As (space group Cmce, not its usual form)", "change_of_net_moment_muB": 1.0}, "structure": {"cell": {"a": 8.232, "b": 8.232, "c": 6.594, "beta": 127.78}, "sites": [["Mg", "4a", 0, 0.1317, 0], ["Si", "4a", 0.0118, 0.3802, 0.4996], ["As", "4a", 0.1519, 0.1429, 0.7494], ["P", "4a", 0.1127, 0.3969, 0.2502]], "relaxed_in": "r²SCAN", "starting_structure": "a calculated one from the Open Quantum Materials Database"}, "ground_state": {"method": "r²SCAN", "program": "dft", "energy_above_hull_meV_per_atom": 2, "magnetic_order": "none"}, "notes_on_the_results": {"notes": ["Relaxing moves the nearest atoms: 2 Si by 0.14 Å inwards; 2 Mg by 0.24 Å inwards on average. The distances that shorten by 0.4 Å or more, to under 3.6 Å, are 2 Mg–Si from 3.96 to 3.50 Å.", "The crystal's gap in r²SCAN is 1.53 eV, and the vacancy leaves 1.0 electrons in it, about 0.5 eV above the valence band, and 1.0 empty states in it, about 1.1 eV above the valence band.", "A learned potential (PET-OMat) gave DFT its first guess, and found no other low minimum by pushing the atoms around this vacancy. From the undistorted crystal, DFT reached the same energy."]}, "run_times": {"this_property": ["The learned potential PET-OMat, relaxations of a supercell with a vacancy (63 atoms, 1 defect position): 34 s on 16 vCPUs (Intel Xeon).", "r²SCAN relaxation in a fixed cell, 5 runs (9 k-points): from 38 s (64 atoms, 5 steps) to 1.8 min (63 atoms, spin-polarised, 4 steps) on 16 vCPUs (AMD EPYC), summing to 5.3 min.", "r²SCAN single point, 6 runs (63 atoms, spin-polarised): from 49 s (9 k-points) to 66 s (12 k-points) on 16 vCPUs (AMD EPYC), summing to 5.8 min.", "r²SCAN single point, 2 runs (8 atoms): 8 s (72 k-points) and 12 s (96 k-points) on 4 vCPUs (AMD EPYC).", "Together these used 3.1 vCPU-hours.", "Its runs, timed or not, include those on the perfect crystal, but not any shared ones behind its element's energy."]}}